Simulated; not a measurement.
{"formula": "ThPoSe", "space_group": "Pnma", "property": "electric field gradients and quadrupole couplings", "method": {"name": "r²SCAN+rVV10", "program": "dft", "known_error": "In our tests on 74 crystals, 83 quadrupole couplings of various elements lay typically 10% from the measured ones, and within 25% four times in five, though small ones can be far off."}, "notes": ["The gradients are for atoms at rest. Vzz is the tensor's principal value of largest size. A coupling is the size of eQVzz/h, for the isotope's tabulated quadrupole moment Q (Stone, IAEA, INDC(NDS)-0833, 2021).", "Spin–orbit coupling is left out, which can move the gradients at and beside Th and Po. In our tests it moved some heavy elements' by next to nothing, and Bi's in Bi₂Se₃ by over half.", "We haven't compared a gradient at Th and Po with measurement, so the known error doesn't cover it.", "The remaining notes are on the crystal's structure and ground state.", "Nearly all the compounds of Po from which the hull is built are copies of like elements' compounds, so a missing competing phase is likelier than usual.", "Without spin–orbit coupling, the gap in r²SCAN+rVV10 of a compound of Pb, Bi or Po can be far wider than the real one, as it is in PbTe and Bi₂Te₃.", "With spin–orbit coupling a gap in r²SCAN+rVV10 is usually too narrow, so it needn't be nearer the real one than the gap without."], "structure": {"cell": {"a": 8.134, "b": 4.593, "c": 9.37}, "sites": [["Th", "4c", 0.2157, 0.25, 0.1258], ["Po", "4c", 0.4704, 0.25, 0.839], ["Se", "4c", 0.3542, 0.25, 0.4311]], "relaxed_in": "r²SCAN+rVV10", "starting_structure": "a guess, made by putting other elements into another crystal's structure, with its cell estimated from like compounds, by learned potentials and a fit to DFT's volumes"}, "values": {"sites": {"Th": {"Vzz_1e21_V_per_m2": -9.02, "asymmetry": 0.29, "Vzz_axis": "towards a neighbouring Se", "isotope": "229Th", "quadrupole_coupling_size_MHz": 678, "highest_NQR_line_MHz": 200}, "Po": {"Vzz_1e21_V_per_m2": -17.1, "asymmetry": 0.19}, "Se": {"Vzz_1e21_V_per_m2": 4.09, "asymmetry": 0.01}}}, "ground_state": {"method": "r²SCAN+rVV10", "program": "dft", "energy_above_hull_meV_per_atom": 0, "magnetic_order": "none"}, "notes_on_the_results": {"notes": ["The remaining notes are on the crystal's structure and ground state.", "Spin–orbit coupling takes the ground state's density of states at the Fermi level from 0.00 to 0.06 per eV per atom."]}, "run_times": {"this_property": ["r²SCAN+rVV10 single point with electric field gradients (12 atoms, 108 k-points): 45 s on 4 vCPUs (Intel Xeon)."]}}